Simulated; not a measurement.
{"formula": "ScIr2", "space_group": "Fd-3m", "property": "relaxed structure and formation energy", "method": {"name": "r²SCAN", "program": "our DFT code", "known_error": "On alloys and other crystals with few anions or none in our tests, it missed measured formation enthalpies by 0.05 eV per atom and volumes by 1.5% on average."}, "notes": ["A learned potential took the relaxation's first steps, and DFT finished it. No distortion of lower symmetry was looked for, except any that an order of spins or orbitals brings, so the crystal may be unstable against one.", "The values with spin–orbit coupling rest on a further run, with no atom moved. All the others leave it out. In our tests on six compounds, our DFT code and VASP differed by 0.01 eV per atom on average in the coupling's effect on the formation energy.", "The hull is built from a list of measured and predicted phases of these elements, in the same method. Most of those were relaxed by a learned potential and then loosely by DFT, which in a few left the potential's cell as it was.", "In our tests the cohesive energies of 22 transition metals missed by 0.4 eV per atom on average, and a compound carries its elements' errors in proportion.", "The states at the Fermi level are averaged over about 0.1 eV.", "The formation energy is relative to hcp Sc (ferromagnetic in r²SCAN, unlike the real metal; the moments lower it by about 40 meV per atom) and fcc Ir.", "A real form can lie above another if it is made at high pressure or temperature. DFT can also misrank two forms, as r²SCAN puts rutile above anatase, and hcp Co above bcc."], "values": {"formation_energy_eV_per_atom": -0.811, "energy_above_hull_meV_per_atom": 37, "cohesive_energy_eV_per_atom": 6.9, "band_gap_eV": 0.0, "states_at_fermi_level_per_eV_per_atom": 0.61, "unenhanced_sommerfeld_coefficient_mJ_per_K2_per_mol_of_atoms": 1.43, "density_g_per_cm3": 14.32, "volume_Å3_per_atom": 16.6, "magnetic_order": "none", "formation_energy_with_spin_orbit_eV_per_atom": -0.825, "band_gap_with_spin_orbit_eV": 0.0, "states_at_fermi_level_with_spin_orbit_per_eV_per_atom": 0.7, "dimensions_of_bonding": 3, "is_polar": false, "nearest_neighbours_Å": {"Ir–Ir": 2.6, "Sc–Ir": 3.05}, "neighbours": {"Sc": "12 Ir at 3.05 Å and 4 Sc at 3.19 Å", "Ir": "6 Ir at 2.60 Å and 6 Sc at 3.05 Å [icosahedron]"}, "lowest_mixture_of_other_formulas": [{"formula": "ScIr3", "space_group": "Pm-3m", "share_of_atoms": 0.667, "formation_energy_eV_per_atom": -0.658, "structure_is_from": "the Materials Project"}, {"formula": "ScIr", "space_group": "Pm-3m", "share_of_atoms": 0.333, "formation_energy_eV_per_atom": -1.122, "structure_is_from": "the Materials Project"}], "energy_above_that_mixture_meV_per_atom": 2}, "measured": ["Measured at an unlisted temperature: a = 7.348 Å (Compton and Matthias, Acta Crystallographica 12, 651, 1959; COD 2310175). The relaxed volume is 0.5% larger.", "The measured enthalpy of formation is −0.687 eV per atom, by direct synthesis calorimetry, taken here to be of the form with space group Fd-3m (Selhaoui and Kleppa, Journal of Alloys and Compounds, 1993).", "The measured superconducting critical temperature is 2.07 K, though another report gives 1.03 K (quoted by Górnicka et al., Scientific Reports, 2023).", "A measured enthalpy of formation is usually for about 298 K, and from the elements in their standard states. It includes zero-point motion and the heat that the compound and its elements take up from 0 K, which a calculated formation energy leaves out.", "Measured: formation enthalpy -198.9 kJ/mol (powder, direct synthesis calorimetry).", "Measured: formation enthalpy -199 kJ/mol (by direct synthesis calorimetry).", "Measured: volume 16.53 Å³/atom (diffraction)."], "structure": {"origin_choice": 2, "cell": {"a": 7.359}, "sites": [["Sc", "8a", 0.125, 0.125, 0.125], ["Ir", "16d", 0.5, 0.5, 0.5]], "relaxed_in": "r²SCAN", "before_relaxation": {"source": "a measured one from the Crystallography Open Database", "space_group": "Fd-3m", "origin_choice": 2, "cell": {"a": 7.348}, "sites": [["Sc", "8a", 0.125, 0.125, 0.125], ["Ir", "16d", 0.5, 0.5, 0.5]]}}, "notes_on_the_results": {"notes": ["The crystal lies 37 meV per atom above another structure of this formula, one from OQMD in space group P6_3/mmc. That structure has a formation energy of −0.848 eV per atom and 16.5 Å³ per atom, and is listed with 12 atoms in its primitive cell. On its own mesh of k-points, that structure's gap is zero in r²SCAN.", "The relaxed crystal is itself among the listed phases, one from the Materials Project, and the Materials Project or the COD lists a sample in its space group.", "No lower state came from starting with parallel spins."]}, "run_times": {"relaxation_and_ground_state": ["Our DFT code, r²SCAN single point, 5 runs (6 atoms): from 3 s (7×7×7 k-mesh, light settings) to 16 s (7×7×7 k-mesh, spin-polarised, light settings) on 4 vCPUs, summing to 40 s.", "Our DFT code, r²SCAN relaxation (6 atoms, 7×7×7 k-mesh, 4 steps): 10 s on 4 vCPUs (Intel Xeon).", "Our DFT code, r²SCAN single point with band energies (6 atoms, 432 k-points, bands at 96 k-points): 7 s on 4 vCPUs (AMD EPYC).", "Our DFT code, r²SCAN single point with density of states (6 atoms, 6×6×6 k-mesh, 12×12×12 k-mesh for the density of states): 6 s on 4 vCPUs (Intel Xeon).", "Our DFT code, r²SCAN+SOC single point with density of states (6 atoms, 6×6×6 k-mesh, 12×12×12 k-mesh for the density of states): 12 s on 16 vCPUs (AMD EPYC).", "Together these used 7.4 vCPU-minutes."]}}